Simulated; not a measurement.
{"formula": "LaZn2", "space_group": "Fd-3m", "property": "orbital make-up of the electronic states", "method": {"name": "r²SCAN, with Löwdin's projections of the states", "program": "our DFT code", "known_error": "In our tests on 61 crystals, our DFT code and VASP agreed within 0.05 eV on a centre and 1 point on a share nine times in ten, but another choice of orbitals often changes a share by 10 to 60% of itself, and typically moves a centre by 0.1 eV, or by 0.3 for an early metal's d and 0.7 for a metal's p."}, "notes": ["Our DFT code projects the states on free atoms' orbitals, made orthogonal by Löwdin's method, and our own script averages over energy, so counts and shares are approximate.", "A shell's centre is the mean energy of the middle 80% of its filled states, over all its element's atoms, and its marks are the means around their 10% and 90% points. Its count includes its share of the bonds, so a formally empty shell has one too.", "In our tests against measurement (in arXiv:1505.05245 and arXiv:2007.11150), r²SCAN put the d states of Zn and Cd 1.6 to 3.2 eV too high.", "Energies are from the Fermi level, and states are counted down to −12 eV, or −17 for La 5d and Zn 3d. A shell may have gaps between its marks, so its centre is a mean and needn't be a level. Weight in a distant band can pull a mark far out, and the centre too.", "Densities of states are of both spins, and are converged to about 5%, except beside narrow peaks and in dips. Those at the Fermi level are averaged over about 0.1 eV, so beside a steep edge they take in its tail.", "The rest of the states lies in shells that aren't named, such as most elements' outer s, or in no orbital, as between the atoms. Most metals' empty p shells aren't projected on, so their neighbours' counts and shares take in part of that weight.", "The d shell of La is wide enough to take in part of the neighbours' states, so its weight in the filled states and at the Fermi level can be too high.", "The f shell of La is empty in the free atom, so its count is mixed in from other states, and its weight in the filled states and at the Fermi level depends much on the projection."], "caution": "The crystal's structure or ground state is in some doubt; see the notes after the results.", "structure": {"origin_choice": 2, "cell": {"a": 7.941}, "sites": [["La", "8a", 0.125, 0.125, 0.125], ["Zn", "16d", 0.5, 0.5, 0.5]], "relaxed_in": "r²SCAN", "starting_structure": "a calculated one from the Alexandria database"}, "values": {"filled_shells": {"La 5d": {"electrons_per_atom": 3.0, "centre_eV": -1.77, "lower_mark_eV": -5.8, "upper_mark_eV": -0.4}, "La 4f": {"electrons_per_atom": 0.2, "centre_eV": -1.05, "lower_mark_eV": -4.5, "upper_mark_eV": -0.2}, "Zn 3d": {"electrons_per_atom": 10.0, "centre_eV": -7.16, "lower_mark_eV": -7.5, "upper_mark_eV": -6.8}}, "states_at_the_fermi_level_per_eV_per_atom": 0.41, "mean_states_per_eV_per_atom_in_ranges_from_the_fermi_level": {"−1.5 to 0 eV": 0.65, "−0.3 to 0 eV": 0.39, "0 to 0.3 eV": 0.44, "0 to 1.5 eV": 0.74}, "shares_at_the_fermi_level_percent": {"La 5d": 59, "La 4f": 8, "Zn 3d": 1, "the rest": 31}, "states_at_the_fermi_level_per_eV_per_atom_of_its_element": {"La 5d": 0.73, "La 4f": 0.1, "Zn 3d": 0.008}}, "ground_state": {"method": "r²SCAN", "program": "our DFT code", "energy_above_hull_meV_per_atom": 46, "magnetic_order": "none"}, "notes_on_the_results": {"notes": ["Within 1.5 eV of the Fermi level the density of states, per eV and atom and averaged over about 0.1 eV, is highest (1.34) at +1.35 eV. Within 1.5 eV of the Fermi level it is lowest (0.29) at the lower end of that range.", "The remaining notes are on the crystal's structure and ground state.", "The crystal lies 46 meV per atom above another structure of this formula, one from the Materials Project in space group Imma."]}, "run_times": {"this_property": ["Our DFT code, r²SCAN single point with density of states (6 atoms, 8×8×8 k-mesh, 14×14×14 k-mesh for the density of states): 15 s on 4 vCPUs (Intel Xeon)."]}}